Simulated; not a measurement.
{"formula": "Ba2YBiO6", "space_group": "R-3", "property": "electric field gradients and quadrupole couplings", "method": {"name": "r²SCAN", "program": "dft", "known_error": "In our tests on 74 crystals, 83 quadrupole couplings of various elements lay typically 10% from the measured ones, and within 25% four times in five, though small ones can be far off."}, "notes": ["The gradients are for atoms at rest. Vzz is the tensor's principal value of largest size. A coupling is the size of eQVzz/h, for the isotope's tabulated quadrupole moment Q (Stone, IAEA, INDC(NDS)-0833, 2021, and for Bi arXiv:2503.19488). The gradients are calculated with harder PAW data than usual, which can change the gradients at elements other than Bi by about a tenth.", "Spin–orbit coupling is left out, which can move the gradients at and beside Bi. In our tests it moved some heavy elements' by next to nothing, and Bi's in Bi₂Se₃ by over half.", "The remaining notes are on the crystal's structure and ground state.", "The gap in r²SCAN is typically 20 to 30% too narrow, by our tests."], "structure": {"cell": {"a": 6.09, "c": 14.818}, "sites": [["Ba", "6c", 0, 0, 0.2505], ["Y", "3a", 0, 0, 0], ["Bi", "3b", 0, 0, 0.5], ["O", "18f", 0.011, 0.4622, 0.2479]], "relaxed_in": "r²SCAN", "starting_structure": "a calculated one from the Alexandria database"}, "values": {"sites": {"Ba": {"Vzz_1e21_V_per_m2": 3.39, "asymmetry": 0.0, "isotope": "137Ba", "quadrupole_coupling_size_MHz": 19.3, "highest_NQR_line_MHz": 9.67}, "Y": {"Vzz_1e21_V_per_m2": 1.07, "asymmetry": 0.0}, "Bi": {"Vzz_1e21_V_per_m2": 0.85, "asymmetry": 0.0, "Vzz_axis": "along c", "isotope": "209Bi", "quadrupole_coupling_size_MHz": 8.67, "highest_NQR_line_MHz": 1.45}, "O": {"Vzz_1e21_V_per_m2": 8.0, "asymmetry": 0.09, "isotope": "17O", "quadrupole_coupling_size_MHz": 4.95, "highest_NQR_line_MHz": 1.48}}}, "ground_state": {"method": "r²SCAN", "program": "dft", "energy_above_hull_meV_per_atom": 0, "magnetic_order": "none"}, "notes_on_the_results": {"notes": ["By Löwdin's projections, Bi's p orbital along the axis of Vzz holds 0.57 electrons, and the two across it 0.57 each on average. These counts move charge from anions to cations, so they compare only between sites with like neighbours, and to about 0.03 electron. In our tests an imbalance of under 0.2 electron followed the gradient poorly."]}, "run_times": {"this_property": ["r²SCAN single point with electric field gradients (10 atoms, 6×6×6 k-mesh, 800 eV cutoff): 16 s on 4 vCPUs (AMD EPYC).", "r²SCAN single point (10 atoms, 6×6×6 k-mesh): 10 s on 4 vCPUs (AMD EPYC).", "Together these used 1.7 vCPU-minutes."]}}